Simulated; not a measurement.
{"formula": "TbRuAsO", "space_group": "P4/nmm", "property": "orbital make-up of the electronic states", "method": {"name": "r²SCAN, with Löwdin's projections of the states", "program": "our DFT code", "known_error": "In our tests on 61 crystals, our DFT code and VASP agreed within 0.05 eV on a centre and 1 point on a share nine times in ten, but another choice of orbitals often changes a share by 10 to 60% of itself, and typically moves a centre by 0.1 eV, or by 0.3 for an early metal's d and 0.7 for a metal's p."}, "notes": ["Our DFT code projects the states on free atoms' orbitals, made orthogonal by Löwdin's method, and our own script averages over energy, so counts and shares are approximate.", "A shell's centre is the mean energy of the middle 80% of its filled states, over all its element's atoms, and its marks are the means around their 10% and 90% points. Its count includes its share of the bonds, so a formally empty shell has one too.", "What a shell has below the lowest energy that is counted, as in the 2s bands of N, O and F, is left out, so its count can be short.", "Energies are from the Fermi level, and states are counted down to −12 eV, or −17 for As 4s. A shell may have gaps between its marks, so its centre is a mean and needn't be a level. Weight in a distant band can pull a mark far out, and the centre too.", "Densities of states are of both spins, and are converged to about 5%, except beside narrow peaks and in dips. Those at the Fermi level are averaged over about 0.1 eV, so beside a steep edge they take in its tail.", "The rest of the states lies in shells that aren't named, such as most elements' outer s, or in no orbital, as between the atoms. Most metals' empty p shells aren't projected on, so their neighbours' counts and shares take in part of that weight.", "The d shell of Tb is wide enough to take in part of the neighbours' states, so its weight in the filled states and at the Fermi level can be too high.", "The remaining notes are on the crystal's structure and ground state.", "Tb is calculated as trivalent, with its 4f electrons held in the core, so their moment and levels are left out. Its PAW file is pslibrary's, regenerated with an added f projector that was set by agreement with VASP."], "structure": {"origin_choice": 2, "cell": {"a": 4.026, "c": 8.097}, "sites": [["Tb", "2c", 0.25, 0.25, 0.3695], ["Ru", "2a", 0.75, 0.25, 0], ["As", "2c", 0.25, 0.25, 0.8359], ["O", "2b", 0.75, 0.25, 0.5]], "relaxed_in": "r²SCAN", "starting_structure": "a measured one from the Crystallography Open Database"}, "values": {"filled_shells": {"Tb 5d": {"electrons_per_atom": 1.4, "centre_eV": -4.63, "lower_mark_eV": -6.8, "upper_mark_eV": -1.9}, "Ru 4d": {"electrons_per_atom": 7.5, "centre_eV": -2.44, "lower_mark_eV": -5.2, "upper_mark_eV": -0.6}, "As 4s": {"electrons_per_atom": 1.6, "centre_eV": -11.75, "lower_mark_eV": -12.3, "upper_mark_eV": -7.1}, "As 4p": {"electrons_per_atom": 3.5, "centre_eV": -4.04, "lower_mark_eV": -5.7, "upper_mark_eV": -1.5}, "O 2p": {"electrons_per_atom": 4.9, "centre_eV": -4.47, "lower_mark_eV": -5.6, "upper_mark_eV": -3.3}}, "states_at_the_fermi_level_per_eV_per_atom": 0.23, "mean_states_per_eV_per_atom_in_ranges_from_the_fermi_level": {"−1.5 to 0 eV": 0.61, "−0.3 to 0 eV": 0.27, "0 to 0.3 eV": 0.21, "0 to 1.5 eV": 0.18}, "shares_at_the_fermi_level_percent": {"Ru 4d": 76, "As 4p": 12, "Tb 5d": 6, "O 2p": 1, "the rest": 4}, "states_at_the_fermi_level_per_eV_per_atom_of_its_element": {"Tb 5d": 0.058, "Ru 4d": 0.71, "As 4s": 0.001, "As 4p": 0.11, "O 2p": 0.013}}, "ground_state": {"method": "r²SCAN", "program": "our DFT code", "energy_above_hull_meV_per_atom": 0, "magnetic_order_without_4f_moments": "none"}, "notes_on_the_results": {"notes": ["Within 1.5 eV of the Fermi level the density of states, per eV and atom and averaged over about 0.1 eV, is highest (0.98) at −1.05 eV. It stays above half of that from −1.48 to −0.43 eV. Within 1.5 eV of the Fermi level it is lowest (0.12) at +0.45 eV."]}, "run_times": {"this_property": ["Our DFT code, r²SCAN single point with density of states (8 atoms, 405 k-points, 2,048-point k-mesh for the density of states): 36 s on 4 vCPUs (AMD EPYC)."]}}